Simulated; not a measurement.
{"formula": "LiScPu2O8", "space_group": "Cmmm", "property": "magnetic ground state among collinear orders", "method": {"name": "r²SCAN+U (U = 1 eV on Pu)", "program": "dft", "known_error": "Our tests don't give its error for the magnetic order of a compound of Np or Pu, and it can choose the wrong order, or give one to a crystal that really has none."}, "notes": ["The moments are spins alone, and a site's is that within a sphere whose radius is about 0.4 of its atom's shortest bond.", "A label such as O1 counts that element's sites, in the structure's order.", "The values with spin–orbit coupling rest on a further run, with no atom moved and the spins started along c. All the others leave it out. A small change in an actinide's spin doesn't show that the coupling matters little.", "The moments on plutonium are the spins alone, without the orbital moment, which opposes the spin and is usually as large or larger. The real moments on plutonium, and their order, may be quite different, or they may vanish."], "caution": "Some of these results are doubtful; see the notes after them.", "values": {"magnetic_order": "antiferromagnetic", "kind_of_order_is_decided_in_this_method": true, "net_moment_μB_per_formula_unit": 0.0, "site_moments_μB": {"Pu": [2.0, -2.0], "O1": [0.13, -0.13], "O2": [0.07, -0.07], "O3": [0.13, -0.13]}, "with_spin_orbit": {"sizes_of_spin_moments_μB": {"Pu": 1.82}}, "without_it_on_the_same_k_points": {"sizes_of_spin_moments_μB": {"Pu": 2.0}}, "list_of_orders": [{"order": "the ground state's order (spins opposed in none of the Pu–Pu pairs at 3.38 Å, all at 4.66 Å, none at 4.73 Å and all at 6.53 Å)", "energy_meV_per_magnetic_atom": -3.2}, {"order": "spins opposed in none of the Pu–Pu pairs at 3.38 Å, half at 4.66 Å, half at 4.73 Å and all at 6.53 Å", "energy_meV_per_magnetic_atom": -2.9}, {"order": "spins opposed in none of the Pu–Pu pairs at 3.38 Å, none at 4.66 Å, all at 4.73 Å and all at 6.53 Å", "energy_meV_per_magnetic_atom": -2.8}, {"order": "parallel spins", "energy_meV_per_magnetic_atom": 0}, {"order": "spins opposed in all of the Pu–Pu pairs at 3.38 Å, all at 4.66 Å, none at 4.73 Å and all at 6.53 Å", "energy_meV_per_magnetic_atom": 46}]}, "structure": {"cell": {"a": 6.527, "b": 6.746, "c": 6.888}, "sites": [["Li", "2a", 0, 0, 0], ["Sc", "2d", 0, 0, 0.5], ["Pu", "4l", 0, 0.5, 0.2457], ["O", "4i", 0, 0.3107, 0], ["O", "4j", 0, 0.3028, 0.5], ["O", "8o", 0.2082, 0, 0.256]], "relaxed_in": "r²SCAN+U (U = 1 eV on Pu)", "starting_structure": "a calculated one from the Alexandria database"}, "ground_state": {"method": "r²SCAN+U", "program": "dft", "energy_above_hull_meV_per_atom": 124}, "notes_on_the_results": {"notes": ["By their coarse meshes of k-points, the list's energies can be several meV off.", "Spins are parallel out to 3.50 Å, and opposed in half of the Pu–Pu pairs at 4.69 Å and in half at 5.79 Å. The spins form alternating (110) layers, 4.7 Å apart.", "This is the lowest state found from 19 collinear starts. The list's distances and energies, per Pu, are from rougher runs with fewer k-points, on the structure relaxed from parallel spins. With the full k-points, and relaxed only where that promised a gain, this state lies 3.2 meV per Pu below parallel spins. Relaxing this order promised next to no gain, so its structure is the one to which the parallel start relaxed. The list leaves out further states, from +0.6 up.", "An order of the f orbitals strains the crystal by up to 0.8% and shifts atoms by up to 0.05 Å, which is averaged out in the structure that is given.", "The electrons with a U may settle in several states, and this is the lowest that a search found in this cell. The orbitals with a U have less symmetry than the starting structure, and the atoms were free to follow. A run that starts from free atoms' orbitals, with high parallel spins, ends instead in another insulating state. That lies 10 meV per atom above the lowest state that a search of the orbitals finds, with both on a starting guess that a learned potential had relaxed and DFT hadn't."]}}